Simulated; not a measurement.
{"formula": "LiIrF6", "space_group": "R-3", "property": "altermagnetism and spin splitting", "method": {"name": "r²SCAN", "program": "dft", "known_error": "Its classing of a given order agreed with a second analysis for all 137 antiferromagnets in our tests, so it is as sure as the calculated order and structure."}, "notes": ["These values belong to the calculated collinear order, which may well not be the real one, and another order would have others.", "The values leave out spin–orbit coupling.", "The remaining notes are on the crystal's structure and ground state.", "The magnetic orders were compared without spin–orbit coupling, which is strong on Ir, and can change which is lowest.", "r²SCAN can choose the wrong magnetic order, or give one to a crystal that really has none."], "caution": "The crystal's structure or ground state is in some doubt; see the notes after the results.", "structure": {"cell": {"a": 4.995, "c": 13.638}, "sites": [["Li", "3a", 0, 0, 0], ["Ir", "3b", 0, 0, 0.5], ["F", "18f", 0.0133, 0.3753, 0.2477]], "relaxed_in": "r²SCAN", "starting_structure": "a measured one from the Crystallography Open Database"}, "values": {"is_altermagnet": false, "largest_spin_moment_within_a_sphere_μB": 0.9}, "ground_state": {"method": "r²SCAN", "program": "dft", "energy_above_hull_meV_per_atom": 0, "magnetic_order": "antiferromagnetic"}, "notes_on_the_results": {"notes": ["In the calculated order, spins are opposed in 2/3 of the Ir–Ir pairs at 4.99 Å and in half at 5.38 Å. The real crystal's pattern can be another.", "It isn't an altermagnet, since a translation takes one spin's atoms to the other's, which makes the two spins' bands the same at every k-point. None of the orders that were searched is one.", "The remaining notes are on the crystal's structure and ground state.", "In its magnetic order, a distortion strains the crystal by up to 1.0% and shifts atoms by up to 0.03 Å, which is averaged out in the structure that is given.", "Without a U, the gap in r²SCAN of a compound with moments on an open d shell can be several times too narrow.", "By the formula's charges, its Ir has four 5d electrons, and in an octahedron spin–orbit coupling usually leaves such an ion with no moment (J = 0). So the real crystal may well have no moments on Ir, and no order of them. In our tests K₂OsBr₆ and Ba₂YIrO₆ kept their moments even with the coupling, though both are really non-magnetic (Warzanowski et al., doi:10.1103/PhysRevB.108.125120, 2023; and Hammerath et al., arXiv:1707.06027, 2017)."]}}